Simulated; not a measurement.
{"material": "amorphous SiO₂/largely crystalline HfO₂ with an oxide layer of 50% Nb and 50% Ta", "family": "dipole layers between amorphous silica and largely crystalline hafnia", "design": {"dopant": "Nb", "codopant": "Ta", "share": 50}, "added_cations_1e14_per_cm2": {"Nb": 3.63, "Ta": 3.63}, "method": "Learned potentials made this structure. NEP89 quenched the two films, and PET-MAD relaxed them, and then, with every mass set to 25 u, melted the middle of the stack at 5000 K, held it at 3200 K for 4.5 ps, cooled it to 1400 K in 9 ps and then to 100 K, and relaxed it. r²SCAN at 500 eV (PAW, Γ point, dipole correction) then relaxed it for up to 12 steps, towards 0.12 eV/Å. Atoms tagged 0 stayed where the potentials put them, and those tagged 2 moved as one body. The undoped stacks' and crystalline oxides' values were calculated beforehand in the DFT code, with the same PAW files. A threshold shift is the vacuum step of a blank, which is the same stack with a layer of HfO₂, less this stack's.", "check_against_measurements": "This method missed its check: for six elements, differences between mean shifts were 0.32 V off, where 0.25 was allowed and predicting no change gives 0.44. That supports a large change's direction, and not its size. The other quantities are unchecked. No measured shift was compared for Nb.", "limits": "There is no silicon channel, gate metal or fixed charge, and the layer was put at the interface by hand. The potentials have no explicit long-range electrostatics. PET-MAD's energies favour large dipoles more than r²SCAN's do, so it probably exaggerates differences between layers. The slab's free faces can set its gap. The melt's height is fixed by an assumed volume for each oxide, which the added thickness mostly repeats.", "note": "This is one small glass. Its step scatters from glass to glass by 0.6 to 1.2 V, depending on the layer, so only the mean of many is a prediction. A state's shares are as the DFT code divides it among the atoms, and another division would give other shares.", "zero_of_the_shifts": "The blank only adds HfO₂ to HfO₂, which should shift nothing, yet its vacuum step lies 0.26 ± 0.05 V from that of the stack with no layer, for an unknown cause. So the zero of these shifts is unsure by about that much, and those from the blank were mostly more negative than the measured ones. This layer's mean shift is negative from the blank and positive from the stack with no layer, so the calculation doesn't show which way it moves a threshold.", "threshold_shift_of_all_cells_V": {"mean": -0.201, "standard_error": 0.067, "cells": 128, "mean_from_the_stack_with_no_layer": 0.063}, "r2SCAN": {"vacuum_step_hafnia_less_silica_eV": -0.03, "slab_gap_eV": 3.34, "highest_filled_state_shares": {"O": 0.95, "Si": 0.0, "Hf": 0.03, "Nb": 0.01, "Ta": 0.01}, "lowest_empty_state_shares": {"O": 0.32, "Si": 0.01, "Hf": 0.04, "Nb": 0.28, "Ta": 0.35}, "threshold_shift_V": -0.424, "largest_force_left_eV_per_angstrom": 0.369, "dopants": {"Nb": {"effective_coordination_number": 4.37, "oxygen_bond_angstrom": 1.9, "share_of_its_oxygens_on_Si": 0.22, "share_of_its_oxygens_on_Hf": 0.67}, "Ta": {"effective_coordination_number": 5.02, "oxygen_bond_angstrom": 1.945, "share_of_its_oxygens_on_Si": 0.45, "share_of_its_oxygens_on_Hf": 0.45}}, "Si_O_Si_bridges": 40, "oxygens_on_one_Si": 16, "O_O_bonds": 0}, "structure_from_the_learned_potentials": {"cell_angstrom": [10.5, 10.5, 30.0], "elements": "O O Si Si Si O O O Si O O Si O O Si O Si O Si Si O O O O O Si O Si O O O O Si O Si Si O O Si O O O O Si O O O O O O Si O O Si O O O O O O Si O Si O Si Si O O O Si Si O O O O O O O Hf O O Hf O Hf O Hf Hf O Hf O Hf Hf O O Hf O O O Hf O O O O O O Hf O O Hf O O Hf O O Hf O Hf O Hf O Hf Hf Hf O Hf O Hf O O O Hf O O O O O O O O O Hf O O Hf O Nb Nb O O O O O O O O O Ta O O O Ta Nb O Nb O Ta Ta O O O O O", "tags": "1110001110011001101110100001111000000010001001111010111100111110101110002211112111212211122112112221222112211121111121111221221112121211221111121111111111111111111111111111", "positions_angstrom": [[5.925, 9.207, 10.653], [10.084, 1.191, 9.891], [3.18, 7.22, 10.524], [5.177, 0.056, 6.916], [10.236, 8.836, 7.301], [8.065, 0.122, 8.615], [9.447, 4.562, 13.609], [3.576, 0.023, 10.187], [9.284, 3.902, 12.115], [1.141, 4.42, 7.695], [4.697, 5.555, 5.735], [1.373, 9.532, 16.413], [1.947, 1.867, 10.63], [2.021, 5.082, 5.33], [1.091, 3.98, 6.129], [7.313, 8.86, 12.842], [6.973, 9.878, 11.634], [6.965, 6.523, 6.878], [9.277, 10.339, 9.598], [4.638, 3.882, 9.206], [1.867, 6.514, 9.762], [5.476, 10.496, 8.479], [8.24, 6.825, 9.302], [4.266, 1.364, 6.516], [8.49, 2.088, 6.886], [3.159, 6.142, 5.861], [2.283, 10.496, 5.545], [4.74, 9.565, 9.627], [4.29, 6.195, 11.212], [4.25, 2.311, 9.154], [5.75, 4.535, 12.996], [9.384, 10.019, 6.506], [2.674, 8.983, 6.059], [4.204, 9.258, 6.636], [2.622, 1.268, 6.529], [8.585, 3.684, 6.542], [8.774, 4.814, 7.722], [2.877, 6.382, 7.448], [2.974, 1.349, 9.498], [6.706, 0.15, 6.309], [2.934, 7.616, 5.177], [1.292, 8.655, 6.89], [10.479, 2.84, 11.926], [8.154, 0.487, 7.037], [1.854, 2.555, 5.95], [8.518, 9.922, 10.997], [3.171, 4.511, 9.229], [6.538, 10.066, 15.637], [5.531, 4.034, 10.571], [9.471, 7.399, 7.109], [0.73, 1.824, 15.035], [7.084, 4.106, 5.951], [9.316, 7.56, 11.681], [0.488, 1.488, 11.212], [4.337, 2.234, 12.782], [4.63, 8.608, 14.09], [10.009, 3.853, 5.696], [5.543, 4.683, 8.099], [1.897, 1.893, 13.882], [0.604, 8.329, 13.622], [8.467, 6.447, 10.864], [0.922, 3.314, 15.679], [3.499, 2.128, 14.165], [2.164, 1.002, 8.088], [5.61, 5.34, 11.581], [2.068, 5.464, 8.511], [0.276, 0.116, 12.115], [3.99, 8.131, 9.416], [7.876, 3.139, 12.005], [8.352, 6.4, 7.741], [6.032, 5.204, 6.625], [10.206, 9.215, 8.882], [9.32, 3.368, 23.179], [1.814, 10.229, 22.56], [0.606, 1.35, 19.042], [2.687, 10.297, 19.869], [2.265, 7.086, 18.935], [8.906, 0.078, 19.504], [3.256, 8.629, 23.008], [2.529, 9.546, 17.57], [7.934, 8.387, 17.726], [8.73, 8.553, 19.633], [9.898, 8.713, 24.823], [5.763, 3.665, 21.667], [1.844, 1.634, 24.485], [3.025, 1.593, 22.822], [2.706, 7.75, 13.729], [4.961, 5.736, 21.94], [8.652, 4.984, 19.479], [4.074, 3.411, 22.974], [8.631, 1.45, 22.974], [0.636, 0.224, 20.769], [4.444, 0.89, 17.864], [6.755, 4.785, 23.719], [5.868, 10.46, 21.895], [0.073, 5.951, 16.245], [9.71, 7.063, 22.937], [7.157, 7.776, 24.75], [5.882, 6.649, 23.798], [6.548, 0.853, 12.073], [9.825, 10.204, 22.683], [1.449, 3.585, 22.685], [1.925, 8.681, 24.638], [4.647, 1.436, 21.142], [8.093, 5.751, 17.481], [0.571, 6.955, 24.398], [1.668, 6.845, 22.7], [7.346, 6.827, 19.63], [3.503, 5.086, 18.885], [4.749, 6.739, 19.366], [1.837, 5.06, 24.708], [4.301, 10.078, 16.396], [2.095, 1.841, 21.053], [3.911, 3.453, 15.051], [6.456, 8.315, 14.616], [9.886, 1.883, 21.184], [8.664, 5.273, 22.939], [7.518, 9.015, 21.18], [0.936, 3.469, 20.51], [9.877, 6.817, 19.134], [1.027, 6.872, 20.569], [2.968, 5.206, 22.999], [0.456, 3.417, 24.379], [7.554, 4.579, 21.171], [8.327, 8.572, 23.345], [9.84, 1.452, 24.666], [3.599, 1.754, 19.443], [6.863, 1.955, 22.096], [8.951, 9.944, 14.352], [7.324, 10.366, 23.342], [6.214, 6.813, 17.787], [9.861, 5.243, 24.72], [0.146, 8.761, 20.499], [5.341, 8.421, 22.561], [7.368, 6.892, 22.378], [1.51, 5.853, 13.766], [3.886, 6.796, 24.06], [4.252, 0.053, 23.246], [3.806, 6.193, 14.347], [8.618, 1.261, 16.999], [5.904, 7.367, 20.92], [5.257, 5.012, 17.567], [2.316, 5.144, 20.753], [0.632, 10.302, 24.272], [4.739, 3.685, 19.915], [0.394, 4.918, 14.786], [9.193, 7.228, 16.741], [6.956, 6.232, 11.454], [2.443, 9.048, 15.282], [6.88, 2.158, 14.51], [0.953, 0.571, 16.03], [5.153, 9.224, 20.177], [2.659, 8.064, 11.778], [0.074, 8.667, 16.773], [7.84, 3.001, 19.104], [10.166, 3.71, 18.922], [8.105, 0.865, 15.275], [2.9, 5.385, 16.87], [5.9, 6.68, 15.756], [10.149, 5.164, 21.072], [3.478, 8.666, 19.21], [9.215, 1.816, 18.799], [4.857, 8.458, 17.593], [4.326, 5.17, 15.755], [9.314, 5.062, 10.991], [6.226, 2.625, 12.816], [9.737, 9.104, 12.792], [9.669, 1.822, 14.571], [8.394, 7.431, 15.133], [4.006, 0.884, 15.003], [2.95, 8.062, 21.078], [2.415, 3.348, 18.924]]}, "structure_after_r2SCAN": {"cell_angstrom": [10.5, 10.5, 30.0], "elements": "O O Si Si Si O O O Si O O Si O O Si O Si O Si Si O O O O O Si O Si O O O O Si O Si Si O O Si O O O O Si O O O O O O Si O O Si O O O O O O Si O Si O Si Si O O O Si Si O O O O O O O Hf O O Hf O Hf O Hf Hf O Hf O Hf Hf O O Hf O O O Hf O O O O O O Hf O O Hf O O Hf O O Hf O Hf O Hf O Hf Hf Hf O Hf O Hf O O O Hf O O O O O O O O O Hf O O Hf O Nb Nb O O O O O O O O O Ta O O O Ta Nb O Nb O Ta Ta O O O O O", "tags": "1110001110011001101110100001111000000010001001111010111100111110101110002211112111212211122112112221222112211121111121111221221112121211221111121111111111111111111111111111", "positions_angstrom": [[5.922, 9.256, 10.673], [10.124, 1.238, 9.821], [3.105, 7.281, 10.5], [5.177, 0.056, 6.916], [10.236, 8.836, 7.301], [8.065, 0.122, 8.615], [9.594, 4.736, 13.668], [3.582, 0.067, 10.206], [9.334, 4.084, 12.187], [1.141, 4.42, 7.695], [4.697, 5.555, 5.735], [1.361, 9.79, 16.427], [1.95, 1.934, 10.617], [2.021, 5.082, 5.33], [1.091, 3.98, 6.129], [7.273, 9.28, 12.924], [6.932, 10.094, 11.573], [6.965, 6.523, 6.878], [9.303, 10.385, 9.579], [4.635, 3.894, 9.208], [1.822, 6.53, 9.726], [5.476, 10.496, 8.479], [8.218, 6.865, 9.282], [4.266, 1.364, 6.516], [8.49, 2.088, 6.886], [3.159, 6.142, 5.861], [2.283, 10.496, 5.545], [4.728, 9.59, 9.643], [4.203, 6.241, 11.167], [4.253, 2.326, 9.14], [5.676, 4.658, 12.967], [9.384, 10.019, 6.506], [2.674, 8.983, 6.059], [4.204, 9.258, 6.636], [2.622, 1.268, 6.529], [8.585, 3.684, 6.542], [8.774, 4.814, 7.722], [2.877, 6.382, 7.448], [2.968, 1.376, 9.503], [6.706, 0.15, 6.309], [2.934, 7.616, 5.177], [1.292, 8.655, 6.89], [10.475, 3.012, 11.813], [8.154, 0.487, 7.037], [1.854, 2.555, 5.95], [8.497, 10.092, 10.98], [3.169, 4.519, 9.226], [6.451, 10.38, 15.727], [5.511, 4.082, 10.583], [9.471, 7.399, 7.109], [0.676, 2.113, 15.11], [7.084, 4.106, 5.951], [9.11, 7.762, 11.704], [0.461, 1.622, 11.175], [4.316, 2.354, 12.967], [4.558, 8.852, 13.898], [10.009, 3.853, 5.696], [5.543, 4.683, 8.099], [1.85, 2.276, 13.979], [0.494, 8.462, 13.491], [8.391, 6.59, 10.879], [0.819, 3.538, 15.891], [3.449, 2.38, 14.327], [2.164, 1.002, 8.088], [5.541, 5.441, 11.555], [2.068, 5.464, 8.511], [0.202, 0.326, 12.156], [3.961, 8.174, 9.403], [7.917, 3.332, 12.153], [8.352, 6.4, 7.741], [6.032, 5.204, 6.625], [10.206, 9.215, 8.882], [9.093, 3.871, 23.285], [1.587, 10.732, 22.666], [0.349, 1.76, 19.099], [2.451, 10.783, 19.877], [2.07, 7.576, 18.998], [8.584, 0.57, 19.58], [3.029, 9.132, 23.114], [2.584, 9.998, 17.523], [7.813, 8.845, 17.8], [8.501, 9.049, 19.735], [9.671, 9.216, 24.929], [5.542, 4.179, 21.808], [1.617, 2.137, 24.591], [2.798, 2.096, 22.928], [2.673, 7.942, 13.72], [4.727, 6.246, 22.064], [8.436, 5.445, 19.57], [3.846, 3.914, 23.081], [8.404, 1.953, 23.08], [0.43, 0.719, 20.858], [4.485, 1.557, 18.109], [6.528, 5.288, 23.825], [5.652, 10.956, 22.015], [-0.237, 6.181, 16.4], [9.484, 7.566, 23.044], [6.93, 8.279, 24.856], [5.655, 7.152, 23.904], [6.446, 1.108, 11.779], [9.598, 10.707, 22.79], [1.222, 4.088, 22.791], [1.698, 9.184, 24.745], [4.411, 1.937, 21.279], [7.867, 6.205, 17.634], [0.344, 7.458, 24.504], [1.441, 7.348, 22.806], [7.129, 7.359, 19.744], [3.247, 5.59, 18.943], [4.527, 7.204, 19.473], [1.61, 5.563, 24.814], [4.51, 10.707, 16.753], [1.875, 2.344, 21.142], [3.893, 3.705, 15.198], [6.293, 8.652, 14.654], [9.685, 2.377, 21.282], [8.437, 5.776, 23.046], [7.283, 9.53, 21.284], [0.701, 3.984, 20.644], [9.677, 7.292, 19.241], [0.808, 7.376, 20.663], [2.741, 5.708, 23.105], [0.229, 3.92, 24.485], [7.31, 5.074, 21.244], [8.1, 9.075, 23.451], [9.613, 1.955, 24.773], [3.4, 2.318, 19.597], [6.633, 2.468, 22.215], [8.992, 10.178, 14.455], [7.097, 10.869, 23.449], [6.026, 7.24, 17.906], [9.634, 5.746, 24.826], [-0.084, 9.267, 20.59], [5.114, 8.924, 22.667], [7.139, 7.398, 22.479], [1.523, 6.116, 14.043], [3.659, 7.299, 24.166], [4.025, 0.556, 23.352], [3.868, 6.4, 14.294], [8.509, 1.657, 17.024], [5.67, 7.857, 21.031], [5.02, 5.46, 17.692], [2.078, 5.661, 20.83], [0.405, 10.805, 24.379], [4.466, 4.213, 20.065], [0.367, 5.18, 15.013], [9.064, 7.662, 16.863], [6.861, 6.351, 11.401], [2.186, 9.052, 15.279], [6.838, 2.258, 14.42], [0.879, 0.795, 16.003], [4.914, 9.725, 20.309], [2.559, 8.136, 11.722], [0.044, 8.98, 16.932], [7.632, 3.498, 19.113], [9.952, 4.17, 19.06], [8.124, 1.125, 15.298], [2.702, 5.768, 16.815], [5.717, 7.117, 15.887], [9.919, 5.667, 21.196], [3.286, 9.152, 19.31], [8.992, 2.269, 18.854], [4.814, 8.973, 17.79], [4.21, 5.487, 15.824], [9.285, 5.246, 11.066], [6.189, 2.772, 12.74], [9.621, 9.32, 12.816], [9.631, 2.103, 14.576], [8.259, 7.799, 15.249], [3.805, 1.102, 15.21], [2.714, 8.57, 21.173], [2.177, 3.851, 19.015]]}, "run_times": ["melt and quench of 2 cells with the learned potential PET-MAD, 64 runs (172 atoms): 2,566 to 5,999 s each on 4 vCPUs (AMD EPYC, Intel Xeon).", "r²SCAN relaxation, 128 runs (172 atoms): 135 to 1,030 s each on 16 vCPUs (AMD EPYC, Intel Xeon).", "HSE06 single point, 4 runs (172 atoms): 442 to 1,088 s each on 16 vCPUs (AMD EPYC, Intel Xeon)."]}